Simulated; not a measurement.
{"formula": "VRhPt4", "space_group": "Cmc2_1", "property": "magnetic moments under pressure", "method": {"name": "r²SCAN, from cells of slightly less and more volume with the shape and atoms relaxed, at 0 K", "program": "dft", "known_error": "In our tests of r²SCAN on three strongly magnetic metals, the net moment's fall with pressure was within 12% of the measured one in two of them, but three times too small in YFe₂, and in 29 crystals whose d ln m/d ln V was 1 or more, another meta-GGA found no magnetic order in half, and typically differed by a factor of two in the rest."}, "notes": ["The values leave out spin–orbit coupling."], "caution": "Some of these results are doubtful; see the notes after them.", "values": {"log_moment_slope_with_log_volume": null, "hydrostatic_bulk_modulus_GPa": 247}, "structure": {"cell": {"a": 3.831, "b": 11.724, "c": 7.797}, "sites": [["V", "4a", 0, 0.1709, 0], ["Rh", "4a", 0, 0.3321, 0.2646], ["Pt", "4a", 0, 0.0021, 0.7574], ["Pt", "4a", 0, 0.173, 0.5077], ["Pt", "4a", 0, 0.3308, 0.7517], ["Pt", "4a", 0, 0.4956, 0.5075]], "relaxed_in": "r²SCAN", "starting_structure": "a calculated one from the Alexandria database"}, "ground_state": {"method": "r²SCAN", "program": "dft", "energy_above_hull_meV_per_atom": 12, "magnetic_order": "ferrimagnetic", "kind_of_order_is_decided_in_this_method": false}, "notes_on_the_results": {"notes": ["With 2% less and more volume (steps of 0.02 in ln V), and the shape and atoms relaxed, in the same magnetic order, the pressure changes by +5.20 and −4.69 GPa, which is a bulk modulus of 247 GPa. Each 1% of volume changes a by 0.36%, b by 0.34% and c by 0.30%.", "The integral of the spin density's size, which is 0.24 μB per atom, changes by −86.59% when squeezed and by +40.48% when stretched. Those make no single slope, as where the spin state changes. The squeezed side alone gives a d ln m/d ln V of 43.30 and the stretched side 20.24, and neither counts as a result.", "The remaining notes are on the crystal's structure and ground state.", "DFT often gives a metal weak moments that the real one lacks, so this one's may not be real.", "Spin–orbit coupling takes the ground state's largest spin moment from 0.63 to 0.41 μB."]}, "run_times": {"this_property": ["r²SCAN relaxation in a fixed cell, 7 runs (12 atoms, 540 k-points, spin-polarised): from 45 s (2 steps) to 4.7 min (3 steps) on 16 vCPUs, summing to 19 min."]}}